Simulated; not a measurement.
{"formula": "ZnVO3", "space_group": "Cmcm", "property": "band gap and magnetic moments under pressure", "method": {"name": "r²SCAN+U (U = 1 eV on V), from cells of slightly less and more volume with the shape and atoms relaxed, at 0 K", "program": "dft", "known_error": "In our tests of r²SCAN on nine mostly stiff crystals without moments, the gap's dE/d ln V was on average 1.0 eV from the measured one and its dE/dP 7 meV per GPa, though a soft crystal's error per GPa can be many times that, and those tests say nothing of a magnet's slopes."}, "notes": ["The remaining notes are on the crystal's structure and ground state.", "r²SCAN+U can choose the wrong magnetic order, or give one to a crystal that really has none.", "A U can give moments to a compound with one d electron that really has none, as it does the metal SrVO₃, and VO₂, whose ions really pair."], "caution": "Some of these results are doubtful; see the notes after them.", "structure": {"cell": {"a": 5.267, "b": 10.139, "c": 5.217}, "sites": [["Zn", "4c", 0, 0.0775, 0.25], ["V", "4c", 0, 0.4281, 0.25], ["O", "4c", 0, 0.2653, 0.25], ["O", "8e", 0.2639, 0, 0]], "relaxed_in": "r²SCAN+U (U = 1 eV on V)", "starting_structure": "a guess, made by putting other elements into another crystal's structure, and relaxing or resizing it with learned potentials"}, "values": {"gap_slope_with_pressure_meV_per_GPa": 6.7, "gap_slope_with_log_volume_eV": -0.9, "least_direct_gap_slope_with_log_volume_eV": -0.74, "log_moment_slope_with_log_volume": 0.34, "hydrostatic_bulk_modulus_GPa": 133}, "ground_state": {"method": "r²SCAN+U", "program": "dft", "energy_above_hull_meV_per_atom": 5, "band_gap_eV": 2.28, "magnetic_order": "ferromagnetic", "kind_of_order_is_decided_in_this_method": false}, "notes_on_the_results": {"notes": ["With 2% less and more volume (steps of 0.02 in ln V), and the shape and atoms relaxed, in the same magnetic order, the pressure changes by +2.79 and −2.54 GPa, which is a bulk modulus of 133 GPa. Each 1% of volume changes a by 0.39%, b by 0.26% and c by 0.35%.", "The r²SCAN+U gap changes by +18 meV when squeezed and by −17 meV when stretched, so dE/d ln V is −0.90 eV and dE/dP is 6.7 meV per GPa.", "The least direct gap changes by +15 meV when squeezed and by −14 meV when stretched, so its dE/d ln V is −0.74 eV and its dE/dP is 5.5 meV per GPa.", "The integral of the spin density's size, which is 0.25 μB per atom, changes by −0.66% when squeezed and by +0.68% when stretched, so d ln m/d ln V is 0.34. The net moment doesn't change.", "A slope of under 1 eV in the volume is within the method's error, so even its sign is unsure.", "The remaining notes are on the crystal's structure and ground state.", "The magnetic order is undecided, since the lowest states are too close to rank with confidence.", "The gap depends on the order: in r²SCAN+U and on the same k-points, another state, with opposed spins and no net moment, has a gap that is 0.19 eV wider."]}, "run_times": {"this_property": ["r²SCAN+U relaxation in a fixed cell, 6 runs (10 atoms, 300 k-points, spin-polarised): from 18 s (1 step) to 63 s (5 steps) on 16 vCPUs, summing to 3.7 min.", "r²SCAN+U single point with band energies, 3 runs (10 atoms, 300 k-points, bands at 35 k-points, spin-polarised): 16 to 18 s each on 16 vCPUs, summing to 52 s.", "Together these used 73 vCPU-minutes."]}}